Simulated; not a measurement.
{"formula": "YMn2Si2C", "space_group": "P4/mmm", "property": "relaxed structure and formation energy", "method": {"name": "r²SCAN", "program": "dft", "known_error": "On magnetic metals in our tests, it missed measured formation enthalpies by 0.08 eV per atom and volumes by 2% on average. Its competing phases and elements may have used any of our builds. Put on one zero, their energies agreed within 0.13 meV per atom in nine of ten, but about one magnetic run in fifty ended in another state."}, "notes": ["A learned potential took the relaxation's first steps, and DFT finished it. No distortion of lower symmetry was looked for, except any that an order of spins or orbitals brings, so the crystal may be unstable against one.", "The hull is built from a list of measured and predicted phases of these elements, in the same method. Most of those were relaxed by a learned potential and then loosely by DFT, which in a few left the potential's cell as it was.", "In our tests the cohesive energies of 22 transition metals missed by 0.4 eV per atom on average, and a compound carries its elements' errors in proportion.", "The states at the Fermi level are averaged over about 0.1 eV.", "Our list of phases has no other structure of this formula, so none was compared.", "r²SCAN can give a metal moments that are too large, or that the real one lacks, and can choose the wrong order."], "caution": "Some of these results are doubtful; see the notes after them.", "structure": {"cell": {"a": 3.959, "c": 5.267}, "sites": [["Y", "1a", 0, 0, 0], ["Mn", "2e", 0, 0.5, 0.5], ["Si", "2h", 0.5, 0.5, 0.2213], ["C", "1b", 0, 0, 0.5]], "relaxed_in": "r²SCAN", "before_relaxation": {"source": "a calculated one from the Alexandria database", "space_group": "P4/mmm", "cell": {"a": 3.887, "c": 5.211}, "sites": [["Y", "1a", 0, 0, 0], ["Mn", "2e", 0, 0.5, 0.5], ["Si", "2h", 0.5, 0.5, 0.2296], ["C", "1b", 0, 0, 0.5]]}}, "values": {"formation_energy_eV_per_atom": -0.458, "energy_above_hull_meV_per_atom": 68, "cohesive_energy_eV_per_atom": 5.05, "band_gap_eV": 0.0, "states_at_fermi_level_per_eV_per_atom": 0.33, "unenhanced_sommerfeld_coefficient_mJ_per_K2_per_mol_of_atoms": 0.77, "density_g_per_cm3": 5.37, "volume_Å3_per_atom": 13.76, "magnetic_order": "antiferromagnetic", "kind_of_order_is_decided_in_this_method": true, "net_moment_μB_per_formula_unit": 0.0, "dimensions_of_bonding": 3, "is_polar": false, "nearest_neighbours_Å": {"Mn–C": 1.98, "Si–Si": 2.33, "Y–C": 2.63}, "neighbours": {"Y": "2 C at 2.63 Å (180° apart), 8 Si at 3.03 Å and 8 Mn at 3.29 Å", "Mn": "2 C at 1.98 Å (180° apart), 4 Si at 2.46 Å, 4 Mn at 2.80 Å and 4 Y at 3.29 Å", "Si": "1 Si at 2.33 Å, 4 Mn at 2.46 Å and 4 Y at 3.03 Å [1 more Si at 2.94 Å]", "C": "4 Mn at 1.98 Å and 2 Y at 2.63 Å [CMn₄Y₂ octahedron]"}, "shortest_distances_of_other_pairs_Å": {"Y–Y": 3.96}, "lowest_mixture_of_other_formulas": [{"formula": "YMn2Si2", "space_group": "I4/mmm", "share_of_atoms": 0.833, "formation_energy_eV_per_atom": -0.631, "structure_is_from": "the Materials Project"}, {"formula": "C", "share_of_atoms": 0.167}], "energy_above_that_mixture_meV_per_atom": 68}, "notes_on_the_results": {"notes": ["The formation energy is relative to hcp Y (ferromagnetic in r²SCAN, unlike the real metal; the moments lower that metal by about 40 meV per Y atom), antiferromagnetic δ-Mn (lower in r²SCAN than its usual form), diamond Si and graphite.", "In its magnetic order, a distortion strains the crystal by up to 0.9%, which is averaged out in the structure that is given."]}, "run_times": {"relaxation_and_ground_state": ["The learned potential PET-OMat, first guess at the structure, which DFT may not use (6 atoms): 12 s on 4 vCPUs (AMD EPYC).", "r²SCAN single point, 22 runs: from 8 s (6 atoms, 108 k-points, spin-polarised) to 26 s (12 atoms, 294 k-points, spin-polarised, light settings) on 4 vCPUs (AMD EPYC), summing to 5.5 min.", "r²SCAN single point, 8 runs (spin-polarised): from 8 s (12 atoms, 288 k-points, light settings) to 17 s (24 atoms, 144 k-points, light settings) on 16 vCPUs (AMD EPYC), summing to 98 s.", "r²SCAN relaxation, 5 runs (spin-polarised): from 10 s (6 atoms, 400 k-points, 7 steps) to 24 s (12 atoms, 250 k-points, 6 steps) on 16 vCPUs (AMD EPYC), summing to 71 s.", "r²SCAN single point with band energies (12 atoms, 600 k-points, bands at 231 k-points, spin-polarised): 30 s on 16 vCPUs (AMD EPYC).", "Together these used 76 vCPU-minutes."]}}